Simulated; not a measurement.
{"formula": "Ta2V4C3As3", "space_group": "C2/c", "property": "magnetic ground state among collinear orders", "method": {"name": "r²SCAN", "program": "dft", "known_error": "On metals of V to Ni other than oxides and halides in our tests, it told rightly whether a magnet has a net moment or is an antiferromagnet in 82 of 96, made strong magnets' net moments 14% too large on average, and gave moments to 13 of 22 that have no magnetic order. Its competing phases and elements may have used any of our builds. Put on one zero, their energies agreed within 0.13 meV per atom in nine of ten, but about one magnetic run in fifty ended in another state."}, "notes": ["The moments are spins alone, and a site's is that within a sphere whose radius is about 0.4 of its atom's shortest bond.", "A label such as V1 counts that element's sites, in the structure's order.", "The values with spin–orbit coupling rest on a further run, with no atom moved and the spins started along c. All the others leave it out.", "Plain r²SCAN's moments in the antiferromagnetic metals that we tested were about right where the measured ones are large, but 1 to 2 μB too high where those are about 2 μB or less. Plain r²SCAN also gives moments, small or large, to many metals that have no magnetic order."], "caution": "Some of these results are doubtful; see the notes after them.", "structure": {"cell": {"a": 9.569, "b": 5.522, "c": 11.948, "beta": 105.49}, "sites": [["Ta", "8f", 0.052, 0.0846, 0.9014], ["V", "8f", 0.1132, 0.421, 0.0891], ["V", "8f", 0.2183, 0.4138, 0.4109], ["C", "4c", 0.25, 0.25, 0], ["C", "8f", 0.0836, 0.2515, 0.5], ["As", "4e", 0, 0.56, 0.25], ["As", "8f", 0.1781, 0.0951, 0.2495]], "relaxed_in": "r²SCAN", "starting_structure": "a calculated one from the Open Quantum Materials Database"}, "values": {"magnetic_order": "antiferromagnetic", "kind_of_order_is_decided_in_this_method": false, "net_moment_μB_per_formula_unit": 0.0, "site_moments_μB": {"V1": [0.5, -0.5], "V2": [0.48, -0.48], "As1": [0.05, -0.05], "As2": [0.04, -0.04]}, "with_spin_orbit": {"sizes_of_spin_moments_μB": {"V": 0.51}}, "without_it_on_the_same_k_points": {"sizes_of_spin_moments_μB": {"V": 0.5}}, "list_of_orders": [{"order": "the ground state's order (spins opposed in all of the V2–V2 pairs at 2.73 Å)", "energy_meV_per_magnetic_atom": -3.1}, {"order": "no moments", "energy_meV_per_magnetic_atom": 0}]}, "ground_state": {"method": "r²SCAN", "program": "dft", "energy_above_hull_meV_per_atom": 30}, "notes_on_the_results": {"notes": ["By their coarse meshes of k-points, the list's energies can be several meV off.", "The magnetic order is undecided, since the lowest states are too close to rank with confidence. The values are for one of them. Spins are opposed in all of the V2–V2 pairs at 2.74 Å and in all of the V1–V2 pairs at 2.74 Å. The spins form (001) layers 2.0 to 3.7 Å apart, two up and two down. Only some starts reach its moments, and DFT often gives such a metal moments that the real one lacks, so this one's may not be real.", "This is the lowest state found from 55 collinear starts. The list's distances and energies, per V, are from rougher runs with fewer k-points, on the structure relaxed from parallel spins. With the two compared states relaxed and with the full k-points, this state lies 3.2 meV per V below the state without moments."]}}